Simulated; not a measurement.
{"formula": "C17H15BrF3NO3", "space_group": "P2_1", "property": "orbital make-up of the electronic states", "method": {"name": "r²SCAN+rVV10, with Löwdin's projections of the states", "program": "our DFT code", "known_error": "In our tests on 61 crystals, our DFT code and VASP agreed within 0.05 eV on a centre and 1 point on a share nine times in ten, but another choice of orbitals often changes a share by 10 to 60% of itself, and typically moves a centre by 0.1 eV, or by 0.3 for an early metal's d and 0.7 for a metal's p."}, "notes": ["Our DFT code projects the states on free atoms' orbitals, made orthogonal by Löwdin's method, and our own script averages over energy, so counts and shares are approximate.", "A shell's centre is the mean energy of the middle 80% of its filled states, over all its element's atoms, and its marks are the means around their 10% and 90% points. Its count includes its share of the bonds, so a formally empty shell has one too.", "What a shell has below the lowest energy that is counted, as in the 2s bands of N, O and F, is left out, so its count can be short.", "Energies are from the valence-band top, and states are counted down to −12 eV. A shell may have gaps between its marks, so its centre is a mean and needn't be a level. Weight in a distant band can pull a mark far out, and the centre too.", "The shares of the highest filled and the lowest empty state are means over any states that are degenerate with them. Those within 0.3 eV can differ, since a flatter band nearby can outweigh that state.", "The rest of the states lies in shells that aren't named, such as most elements' outer s, or in no orbital, as between the atoms.", "These states are calculated without spin–orbit coupling, which would split Br 4p.", "The remaining notes are on the crystal's structure and ground state.", "In a crystal of molecules, the gap in r²SCAN+rVV10 was typically 35 to 45% narrower than by G₀W₀ in our tests."], "values": {"filled_shells": {"C 2p": {"electrons_per_atom": 2.8, "centre_eV": -4.62, "lower_mark_eV": -9.3, "upper_mark_eV": -0.8}, "H 1s": {"electrons_per_atom": 0.7, "centre_eV": -5.45, "lower_mark_eV": -9.6, "upper_mark_eV": -2.5}, "O 2p": {"electrons_per_atom": 4.5, "centre_eV": -3.75, "lower_mark_eV": -8.5, "upper_mark_eV": -1.3}, "N 2p": {"electrons_per_atom": 1.9, "centre_eV": -7.9, "lower_mark_eV": -8.9, "upper_mark_eV": -6.3}, "Br 4p": {"electrons_per_atom": 5.0, "centre_eV": -1.93, "lower_mark_eV": -5.1, "upper_mark_eV": -0.4}, "F 2p": {"electrons_per_atom": 5.2, "centre_eV": -5.87, "lower_mark_eV": -9.5, "upper_mark_eV": -4.0}}, "shares_within_0.3_eV_of_the_valence_band_top_percent": {"C 2p": 68, "Br 4p": 29, "O 2p": 1, "the rest": 1}, "shares_within_0.3_eV_of_the_conduction_band_bottom_percent": {"O 2p": 53, "N 2p": 38, "C 2p": 3, "H 1s": 2, "the rest": 4}, "shares_of_the_highest_filled_state_percent": {"C 2p": 66, "Br 4p": 31, "O 2p": 2, "the rest": 1}, "shares_of_the_lowest_empty_state_percent": {"O 2p": 52, "N 2p": 38, "C 2p": 3, "H 1s": 3, "the rest": 4}}, "structure": {"cell": {"a": 8.863, "b": 9.477, "c": 10.338, "beta": 106.29}, "sites": [["C", "2a", 0.0273, 0, 0.2404], ["C", "2a", 0.0427, 0.6477, 0.7467], ["C", "2a", 0.082, 0.2548, 0.3166], ["C", "2a", 0.1015, 0.3746, 0.2448], ["C", "2a", 0.0998, 0.393, 0.8194], ["C", "2a", 0.1041, 0.2665, 0.7515], ["C", "2a", 0.1491, 0.0172, 0.1611], ["C", "2a", 0.1633, 0.6356, 0.666], ["C", "2a", 0.1779, 0.2366, 0.4479], ["C", "2a", 0.2165, 0.474, 0.3017], ["C", "2a", 0.2173, 0.4193, 0.9392], ["C", "2a", 0.2419, 0.8826, 0.1567], ["C", "2a", 0.2248, 0.1695, 0.7997], ["C", "2a", 0.292, 0.3355, 0.5069], ["C", "2a", 0.311, 0.4522, 0.432], ["C", "2a", 0.3373, 0.3224, -0.0116], ["C", "2a", 0.3426, 0.1978, 0.918], ["H", "2a", 0.0277, 0.391, 0.1429], ["H", "2a", 0.0124, 0.2455, 0.659], ["H", "2a", 0.0919, 0.9639, 0.3412], ["H", "2a", 0.1051, 0.6843, 0.8477], ["H", "2a", 0.1108, 0.6024, 0.5623], ["H", "2a", 0.1483, 0.109, -0.0085], ["H", "2a", 0.1658, 0.1437, 0.5055], ["H", "2a", 0.2148, 0.5162, 0.9942], ["H", "2a", 0.2375, 0.0941, 0.2143], ["H", "2a", 0.2318, 0.5664, 0.2452], ["H", "2a", 0.2608, 0.5671, 0.7161], ["H", "2a", 0.2282, 0.0721, 0.7455], ["H", "2a", 0.3662, 0.3208, 0.6087], ["H", "2a", 0.428, 0.3442, 0.0809], ["H", "2a", 0.4377, 0.1232, 0.9552], ["O", "2a", 0.0734, 0.0616, 0.0293], ["O", "2a", 0.186, 0.8474, 0.5567], ["O", "2a", 0.3251, 0.8221, 0.764], ["N", "2a", 0.2319, 0.779, 0.6607], ["Br", "2a", 0.4726, 0.5839, 0.5089], ["F", "2a", 0.1556, 0.7807, 0.0795], ["F", "2a", 0.3031, 0.8277, 0.2803], ["F", "2a", 0.3627, 0.91, 0.105]], "relaxed_in": "r²SCAN+rVV10", "starting_structure": "a measured one from the Crystallography Open Database"}, "ground_state": {"method": "r²SCAN+rVV10", "program": "our DFT code", "energy_above_hull_meV_per_atom": 338, "magnetic_order": "none"}, "run_times": {"this_property": ["Our DFT code, r²SCAN+rVV10 single point with density of states (80 atoms, 3×3×3 k-mesh, 252-point k-mesh for the density of states): 9.8 min on 16 vCPUs (Intel Xeon)."]}}